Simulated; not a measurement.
{"formula": "Cu4CoBr6F", "space_group": "Cm", "property": "relaxed structure and formation energy", "method": {"name": "r²SCAN+U (U = 2.3 eV on Co)", "program": "dft", "known_error": "On oxides and halides with a U in our tests, it missed measured formation enthalpies by 0.03 eV per atom and volumes by 1% on average. Its competing phases and elements may have used any of our builds. Put on one zero, their energies agreed within 0.13 meV per atom in nine of ten, but about one magnetic run in fifty ended in another state."}, "notes": ["A learned potential took the relaxation's first steps, and DFT finished it. No distortion of lower symmetry was looked for, except any that an order of spins or orbitals brings, so the crystal may be unstable against one.", "The hull is built from a list of measured and predicted phases of these elements, in the same method. Most of those were relaxed by a learned potential and then loosely by DFT, which in a few left the potential's cell as it was.", "The energies of the metals with a U, and of O₂, F₂ and Cl₂, each have a shift that is fitted to measured formation enthalpies.", "In our tests on fluorides of Cr and Co, the method favoured the metal's higher valence by about 0.2 eV per metal atom, which bears on the energy above the hull.", "The states at the Fermi level are averaged over about 0.1 eV.", "A label such as Cu1 counts that element's sites, in the structure's order.", "The formation energy is relative to fcc Cu, Co's fitted energy, solid Br₂ and F₂'s fitted energy.", "Our list of phases has no other structure of this formula, so none was compared.", "r²SCAN binds monovalent Cu in halides too weakly against divalent Cu and the metal, by 0.3 to 0.5 eV for each Cu atom in our tests against measurement. So it makes the real CuCl, CuBr and CuI unstable, and halides with less Cu too stable.", "r²SCAN+U can choose the wrong magnetic order, or give one to a crystal that really has none.", "With a U, an order of the d orbitals can distort a crystal far more than it really does."], "caution": "Some of these results are doubtful; see the notes after them.", "values": {"formation_energy_eV_per_atom": -0.551, "energy_above_hull_meV_per_atom": 148, "band_gap_eV": 0.0, "states_at_fermi_level_per_eV_per_atom": 0.7, "unenhanced_sommerfeld_coefficient_mJ_per_K2_per_mol_of_atoms": 1.64, "density_g_per_cm3": 4.65, "volume_Å3_per_atom": 24.14, "magnetic_order": "ferromagnetic", "kind_of_order_is_decided_in_this_method": true, "net_moment_μB_per_formula_unit": 2.0, "dimensions_of_bonding": 3, "is_polar": true, "nearest_neighbours_Å": {"Cu–F": 2.09, "Cu–Br": 2.39, "Co–Br": 2.58}, "neighbours": {"Cu1, Cu2 and Cu3": "1 F at 2.09 to 2.17 Å and 3 Br at 2.39 to 2.42 Å [CuFBr₃, with angles of 95 to 126°]", "Co": "6 Br (3 at 2.58, 2 at 2.59 and 1 at 2.60 Å) [CoBr₆ octahedron, angles 84 to 97°]", "Br1, Br2, Br3 and Br4": "2 Cu at 2.39 to 2.42 Å and 1 Co at 2.58 to 2.60 Å", "F": "4 Cu (1 at 2.09, 1 at 2.16 and 2 at 2.17 Å)"}, "shortest_distances_of_other_pairs_Å": {"Cu–Cu": 3.39, "Cu–Co": 4.0}, "lowest_mixture_of_other_formulas": [{"formula": "Cu3Br4", "space_group": "P-43m", "share_of_atoms": 0.729, "formation_energy_eV_per_atom": -0.432, "structure_is_from": "OQMD"}, {"formula": "CoBr2", "space_group": "P-3m1", "share_of_atoms": 0.125, "formation_energy_eV_per_atom": -0.703, "structure_is_from": "the Materials Project"}, {"formula": "CoF2", "space_group": "P4_2/mnm", "share_of_atoms": 0.125, "formation_energy_eV_per_atom": -2.363, "structure_is_from": "the Materials Project"}, {"formula": "Cu", "share_of_atoms": 0.021}], "energy_above_that_mixture_meV_per_atom": 148}, "structure": {"cell": {"a": 12.549, "b": 7.612, "c": 7.418, "beta": 125.16}, "sites": [["Cu", "2a", 0, 0, 0], ["Cu", "2a", 0.0461, 0, 0.5927], ["Cu", "4b", 0.2597, 0.2381, 0.0878], ["Co", "2a", 0.3968, 0, 0.7001], ["Br", "2a", 0.1475, 0, 0.398], ["Br", "2a", 0.6361, 0, 0.0381], ["Br", "4b", 0.3525, 0.2554, 0.8798], ["Br", "4b", 0.4303, 0.2276, 0.4786], ["F", "2a", 0.1464, 0, 0.9458]], "relaxed_in": "r²SCAN+U (U = 2.3 eV on Co)", "before_relaxation": {"source": "a calculated one, made by putting other elements into a structure from the Materials Project or the Crystallography Open Database and relaxing it with the learned potential PET-OMat", "space_group": "F-43m", "cell": {"a": 10.528}, "sites": [["Cu", "16e", 0.3685, 0.3685, 0.3685], ["Co", "4a", 0, 0, 0], ["Br", "24f", 0.2351, 0, 0], ["F", "4c", 0.25, 0.25, 0.25]]}}, "notes_on_the_results": {"notes": ["The crystal's relaxation moved far from the starting structure.", "The crystal's relaxation began in space group F-43m with 12 atoms in the primitive cell, and didn't keep that symmetry.", "Through its 3 Br and 1 F, each Cu shares corners with 6 Cu (Cu–F/Br–Cu 106 to 116°) and 3 Co. Through its 6 Br, Co shares corners with 12 Cu.", "Occupations of the d shells' natural orbitals, out of 1 for each spin, with U = 2.3 eV on Co: Co, majority 1.00 × 3, 0.99 × 2 and minority 0.99 × 2, 0.16 × 2, 0.05.", "The electrons with a U may settle in several states, and this is the lowest that a search found in this cell. The orbitals with a U have less symmetry than the starting structure, and the atoms were free to follow.", "Its Fermi level lies about 0.1 eV below a gap of about 1.3 eV, with 1 hole between them for every 12 atoms.", "The crystal comes out as a metal with its U, which suits insulators: a U favours moments, and an order of charges or orbitals that would open a gap can be missed."]}, "run_times": {"relaxation_and_ground_state": ["r²SCAN+U single point, 13 runs (12 atoms): from 24 s (3×3×3 k-mesh, spin-polarised) to 78 s (36 k-points, spin-polarised) on 4 vCPUs (Intel Xeon), summing to 8.6 min.", "r²SCAN+U single point, 43 runs (spin-polarised): from 9 s (12 atoms, 105 k-points, light settings) to 2.3 min (24 atoms, 168 k-points) on 16 vCPUs, summing to 24 min.", "r²SCAN+U search for the lowest filling of the orbitals, 3 runs (12 atoms, 2×2×2 k-mesh, spin-polarised, light settings): 36 s to 2.5 min each on 4 vCPUs (Intel Xeon), summing to 5.4 min.", "r²SCAN+U relaxation, 3 runs (12 atoms, 5×5×5 k-mesh, spin-polarised): from 19 s (6 steps) to 2.0 min (11 steps) on 16 vCPUs, summing to 2.7 min.", "r²SCAN+U single point (12 atoms, 3×3×3 k-mesh, spin-polarised): 2.4 min on 4 vCPUs (Intel Xeon).", "r²SCAN+U single point with band energies, 2 runs (12 atoms, 336 k-points, spin-polarised): 61 s (bands at 239 k-points) and 63 s (bands at 21 k-points) on 16 vCPUs.", "Together these used 8.8 vCPU-hours."]}}